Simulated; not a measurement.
{"formula": "Nb3VMn8", "space_group": "P1", "property": "Bader charges", "method": {"name": "r²SCAN, with Bader's analysis of the density", "program": "our DFT code", "known_error": "In our tests on over 100 crystals, our DFT code's and VASP's mean charges of an element differed by 0.01 e in the median, and by about 0.3 e at most, in perchlorates, where our DFT code's match a calculation with all the electrons."}, "notes": ["Sites are numbered by element in the order of the structure's list, and are given only where an element's atoms differ by 0.05 e or more.", "A Bader charge is not an oxidation state: in a salt it's usually smaller, and in an alloy it also counts how the atoms share the space.", "Our own script averages the atoms' charges, and gives any maximum of the density on a bond between two like atoms of a non-metal or metalloid to those atoms.", "Electrons between the atoms, as in an electride, count as an atom's unless the density has a maximum there.", "The remaining notes are on the crystal's structure and ground state.", "A non-collinear magnetic order, of which none was calculated, may be lower.", "r²SCAN can give a metal moments that are too large, or that the real one lacks, and can choose the wrong order.", "r²SCAN's large moments on Mn made several metals' volumes over 5% too large in our tests."], "structure": {"cell": {"a": 4.976, "b": 4.981, "c": 8.506, "alpha": 73.84, "beta": 74.32, "gamma": 60.34}, "sites": [["Nb", "1a", 0, 0, 0], ["Nb", "1a", 0.1167, 0.1256, 0.6221], ["Nb", "1a", 0.5105, 0.4535, 0.4933], ["V", "1a", 0.6319, 0.5725, 0.1193], ["Mn", "1a", 0.0505, 0.5332, 0.3019], ["Mn", "1a", 0.0634, 0.5548, 0.8113], ["Mn", "1a", 0.0767, 0.0157, 0.3097], ["Mn", "1a", 0.3154, 0.2889, 0.0607], ["Mn", "1a", 0.5476, 0.5651, 0.8063], ["Mn", "1a", 0.5618, 0.0234, 0.3098], ["Mn", "1a", 0.575, 0.0449, 0.815], ["Mn", "1a", 0.8166, 0.7873, 0.5595]], "relaxed_in": "r²SCAN", "starting_structure": "a calculated one from the Alexandria database"}, "values": {"mean_charges_e": {"Nb": 0.63, "V": 0.73, "Mn": -0.33}, "charges_of_unlike_sites_e": {"Mn1": -0.32, "Mn2": -0.31, "Mn3": -0.34, "Mn4": -0.38, "Mn5": -0.33, "Mn6": -0.3, "Mn7": -0.31, "Mn8": -0.32}, "mean_basin_volumes_Å3": {"Nb": 16.4, "V": 12.8, "Mn": 14.0}}, "ground_state": {"method": "r²SCAN", "program": "our DFT code", "energy_above_hull_meV_per_atom": 70, "magnetic_order": "antiferromagnetic"}, "notes_on_the_results": {"notes": ["The remaining notes are on the crystal's structure and ground state.", "The crystal's relaxation began in space group R3m with 12 atoms in the primitive cell, and didn't keep that symmetry."]}, "run_times": {"this_property": ["Our DFT code, r²SCAN single point with Bader charges (24 atoms, 250 k-points, spin-polarised): 4.5 min on 16 vCPUs (AMD EPYC)."]}}